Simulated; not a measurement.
{"reaction": "FeCpH(CO)2 → FeH(CO)2 + Cp", "what": "Loss of Cp from dicarbonyl(cyclopentadienyl)hydridoiron as a radical, in the gas", "ligands": {"Cp": "cyclopentadienyl", "CO": "carbonyl"}, "about": "Each species is calculated as one uncharged molecule in vacuum, in its lowest form found, whatever its form in a real solid, liquid or vapour. Molecules are chosen to fill series, and some have never been made.", "series": ["Loss of Cp from FeCp(CO)2Z as a radical, in the gas"], "method": {"program": "The DFT code, in Gaussian basis sets, with all electrons and scalar relativity (X2C).", "structures": "Shapes, conformers and spins were searched with the learned potential OrbMol-v2. The lowest few of each spin were then relaxed in PBE0-D3(BJ), which also gave the harmonic vibrations. That used x2c-TZVPPall on C and H, and the energies' basis on other atoms.", "energies": "Single points on those structures, each with a search for lower electronic states, in x2c-TZVPPall (quadruple zeta from K on) with added diffuse functions, and with no counterpoise correction. Open shells are unrestricted, and so is a singlet where that lowers it. Each species has the spin that is lowest in ωB97M-V, which is the main method. ωB97M(2) is a double hybrid. Its second-order term can fail badly for a partly filled d shell, above all in the first row.", "CCSD(T)": "On restricted Hartree–Fock orbitals, in x2c-TZVPPall, plus MP2's change on going to x2c-QZVPPall with added diffuse functions. Hf to Hg instead have cc-pwCVTZ-PP and cc-pwCVQZ-PP, with core potentials. The valence is correlated, with any shells just under it, and the rest is frozen. It isn't extrapolated to a complete basis.", "thermal_terms": "An ideal gas at 1 bar, of rigid rotors with PBE0-D3(BJ)'s unscaled harmonic vibrations. The entropy of modes under about 100 cm⁻¹ is damped by Grimme's formula. Only one conformer counts, so entropies and free energies of floppy molecules are rough. All the methods share these terms, and the spin–orbit shift.", "charges_and_bond_orders": "Intrinsic charges and spin populations come from the DFT code's own form of intrinsic atomic orbitals, and bond orders are Wiberg–Mayer indices in similar orbitals.", "spin_orbit_coupling": "Only degenerate radicals' first-order lowering is counted, from their PBE0 orbitals, or for a free atom from the DFT code's built-in PBE atom."}, "check_against_measurements": "This reaction counts as unchecked, as the check had too few cases like it. On 30 measured transition metals' bond enthalpies (nearly all to F, Cl or methyl, and none of them to Zr or Hf), ωB97M-V is off by a mean of 18 kJ/mol (4.8%), and passes the marks that were set beforehand.", "check_of_the_search": "Of 139 random reactions that were searched again, with 2.5 times the effort and other random starts, 0 of 263 species and 2 of 32 saddles came out over 4 kJ/mol lower. The largest fall in a barrier was 41 kJ/mol (13%). The reaction enthalpies moved by a mean of 0.1 kJ/mol (0.04%). That leaves out 1 whose repeat hadn't ended.", "doubts": ["Some of these results are doubtful; see the notes after them."], "products_less_reactants": {"enthalpy_at_298_K_kJ_per_mol": {"ωB97M-V": 392.8, "PBE0-D3(BJ)": 388.9, "r²SCAN-D4": 454.0, "ωB97M(2)": 638.8, "CCSD(T)": 491.3}, "agreement": "The 5 values agree on its sign. They span 250 kJ/mol, or 64% of ωB97M-V's.", "its_parts_kJ_per_mol": {"ωB97M-V electronic energy": 418.8, "spin–orbit shift": 0.0, "PBE0-D3(BJ) zero-point energy": -35.7, "heating to 298 K": 9.8}, "PBE0-D3(BJ)_entropy_at_298_K_J_per_mol_K": 252, "ωB97M-V_Gibbs_energy_at_1_bar_kJ_per_mol": {"298 K": 318, "500 K": 266, "700 K": 214}, "D3(BJ)_dispersion's_part_of_PBE0's_value_kJ_per_mol": 14.9}, "the_broken_bond_in_PBE0-D3(BJ)": {"ligand": "Cp", "binds": "by 5 of its 5 possible donor atoms", "distances_Å": {"Fe–C": [2.082, 2.083, 2.084, 2.089, 2.091]}, "sum_of_those_bonds'_orders": 1.22, "ligand's_intrinsic_charge_e": -0.29, "ligand's_Bader_charge_e": -0.21, "electronic_energy_to_part_the_unrelaxed_fragments_kJ_per_mol": 549, "their_relaxation_afterwards_kJ_per_mol": {"the rest": -120, "the ligand": -13}}, "ceilings_on_the_rate": {"method": "A rough ceiling, as no path was searched: the equilibrium constant, times the rate at which the two products would rejoin if every collision of hard spheres 5 Å across did so, and at most kT/h. A barrier to rejoining, a change of spin or the need to line up makes the real rate lower, perhaps by powers of ten. It's the forward rate alone, in the high-pressure limit, so a small molecule at a reactor's pressure can be far slower, and a surface far faster. The rates aren't checked against measurements, and an error of 10 kJ/mol changes one 8-fold at 300 °C. The methods share their entropies, whose error can be tenfold too, and isn't in the spread.", "200 °C": {"log10_of_the_rate_per_s": {"PBE0-D3(BJ)": -19.9, "r²SCAN-D4": -27.1, "ωB97M(2)": -47.5, "CCSD(T)": -31.2}, "spread_across_methods_in_powers_of_ten": 27.6, "in_ωB97M-V": {"set_by": "the products' parting", "ΔH_kJ_per_mol": 395, "log10_of_the_prefactor_of_exp(−ΔH/RT)_per_s": 23.3}}, "300 °C": {"log10_of_the_rate_per_s": {"PBE0-D3(BJ)": -12.4, "r²SCAN-D4": -18.3, "ωB97M(2)": -35.2, "CCSD(T)": -21.7}, "spread_across_methods_in_powers_of_ten": 22.8, "in_ωB97M-V": {"set_by": "the products' parting", "ΔH_kJ_per_mol": 396, "log10_of_the_prefactor_of_exp(−ΔH/RT)_per_s": 23.3}}, "400 °C": {"log10_of_the_rate_per_s": {"PBE0-D3(BJ)": -7.1, "r²SCAN-D4": -12.2, "ωB97M(2)": -26.5, "CCSD(T)": -15.1}, "spread_across_methods_in_powers_of_ten": 19.4, "in_ωB97M-V": {"set_by": "the products' parting", "ΔH_kJ_per_mol": 395, "log10_of_the_prefactor_of_exp(−ΔH/RT)_per_s": 23.2}}}, "species": [{"species": "FeCpH(CO)2", "name": "dicarbonyl(cyclopentadienyl)hydridoiron", "formula": "C7H6FeO2", "spin": "singlet", "spins_tried": ["singlet", "triplet", "quintet"], "starts_relaxed": {"by the learned potential": 38, "by DFT, until clearly higher": 5}, "in_PBE0-D3(BJ)": {"bonds_to_the_centre": [{"ligand": "Cp", "count": 1, "binds": "by 5 of its 5 possible donor atoms", "distances_Å": {"Fe–C": [2.082, 2.083, 2.084, 2.089, 2.091]}, "sum_of_those_bonds'_orders": 1.22, "ligand's_intrinsic_charge_e": -0.29}, {"ligand": "H", "count": 1, "distances_Å": {"Fe–H": 1.479}, "bond_order": 0.63, "relaxed_force_constant_N_per_m": 242, "ligand's_intrinsic_charge_e": -0.13}, {"ligand": "CO", "count": 2, "distances_Å": {"Fe–C": 1.738}, "bond_order": 0.98, "relaxed_force_constant_N_per_m": 353, "ligand's_intrinsic_charge_e": -0.09}], "angles_degrees": {"C–Fe–C": [94], "C–Fe–Cp": [129], "C–Fe–H": [84], "Cp–Fe–H": [121]}, "centre's_charge_e": {"intrinsic": 0.61, "Bader": 0.73}, "dipole_moment_D": 2.95, "highest_filled_level_eV": -6.85, "orbital_gap_eV": 6.28, "zero_point_energy_kJ_per_mol": 292.3, "entropy_at_298_K_J_per_mol_K": 390, "strongest_harmonic_infrared_bands_[cm⁻¹,km/mol]": [[670, 53], [793, 82], [2050, 69], [2084, 968], [2133, 831]], "atoms_Å": "Fe 0.000 0.000 0.000; C 1.046 -1.217 1.339; C -0.308 -1.601 1.306; C -0.627 -1.985 -0.031; C 0.542 -1.841 -0.814; C 1.577 -1.360 0.021; H 1.584 -0.859 2.203; H -0.991 -1.588 2.140; H -1.589 -2.321 -0.382; H 0.621 -2.029 -1.872; H 2.587 -1.137 -0.284; H -0.133 0.446 -1.404; C 0.916 1.467 0.174; O 1.534 2.424 0.260; C -1.536 0.788 0.195; O -2.556 1.293 0.299"}}, {"species": "FeH(CO)2", "name": "dicarbonylhydridoiron", "formula": "C2HFeO2", "spin": "quartet", "⟨S²⟩_in_ωB97M-V": 3.809, "spins_tried": ["doublet", "quartet"], "electronic_energies_of_other_low_spins_over_this_one_kJ_per_mol": {"doublet": {"ωB97M-V": 26.3, "PBE0-D3(BJ)": 23.1, "r²SCAN-D4": -18.6, "ωB97M(2)": -80.1}}, "starts_relaxed": {"by the learned potential": 34, "by DFT, until clearly higher": 11}, "in_PBE0-D3(BJ)": {"bonds_to_the_centre": [{"ligand": "H", "count": 1, "distances_Å": {"Fe–H": 1.617}, "bond_order": 0.52, "relaxed_force_constant_N_per_m": 167, "ligand's_intrinsic_charge_e": -0.49}, {"ligand": "CO", "count": 1, "distances_Å": {"Fe–C": 1.924}, "bond_order": 0.6, "relaxed_force_constant_N_per_m": 122, "ligand's_intrinsic_charge_e": -0.18}, {"ligand": "CO", "count": 1, "distances_Å": {"Fe–C": 1.894}, "bond_order": 0.69, "relaxed_force_constant_N_per_m": 140, "ligand's_intrinsic_charge_e": -0.18}], "angles_degrees": {"C–Fe–C": [114], "C–Fe–H": [105, 141]}, "centre's_charge_e": {"intrinsic": 0.85, "Bader": 0.88}, "centre's_intrinsic_spin_population": 3.13, "dipole_moment_D": 1.95, "highest_filled_level_eV": -6.18, "orbital_gap_eV": 3.11, "zero_point_energy_kJ_per_mol": 51.2, "entropy_at_298_K_J_per_mol_K": 357, "strongest_harmonic_infrared_bands_[cm⁻¹,km/mol]": [[146, 106], [339, 138], [1739, 248], [2082, 1992], [2172, 251]], "atoms_Å": "Fe 0.000 0.000 0.000; H 0.667 0.954 -1.122; C 1.388 -0.255 1.308; O 2.313 -0.292 1.963; C -1.623 -0.890 0.403; O -2.634 -1.383 0.553"}}, {"species": "Cp", "name": "cyclopentadienyl radical", "formula": "C5H5", "smiles": "[CH]1C=CC=C1", "spin": "doublet", "⟨S²⟩_in_ωB97M-V": 0.767}], "notes_on_the_results": {"doubts": ["ωB97M-V's reaction energy is 98 kJ/mol below CCSD(T)'s 517 (both electronic), so the main value is unsure.", "The reaction energy by ωB97M(2) lies 185 kJ/mol outside the range of ωB97M-V, PBE0-D3(BJ) and r²SCAN-D4. Either side may be wrong, as where one determinant describes a species badly.", "The methods disagree on the spin of FeH(CO)2: the doublet is lower in r²SCAN-D4 and ωB97M(2). Every value is for the quartet.", "CCSD(T) is unsure for FeCpH(CO)2, whose T1 diagnostic is 0.051.", "CCSD(T) is unsure for FeH(CO)2, whose T1 diagnostic is 0.043."]}, "run_times": ["search over shapes, conformers and spins, with the learned potential OrbMol-v2, 3 runs (6 to 16 atoms): 20 to 177 s each on 4 vCPUs (AMD EPYC, Intel Xeon).", "PBE0-D3(BJ) relaxations and vibrations, in the DFT code (16 atoms): 901 s on 8 vCPUs (AMD EPYC).", "single points in four functionals, with PBE0's charges and bond orders, in the DFT code (16 atoms): 552 s on 8 vCPUs (AMD EPYC).", "PBE0-D3(BJ) relaxations and vibrations, in the DFT code, 2 runs (6 to 10 atoms): 28 to 2,229 s each on 4 vCPUs (AMD EPYC).", "single points in four functionals, with PBE0's charges and bond orders, in the DFT code, 3 runs (6 to 10 atoms): 54 to 170 s each on 4 vCPUs (AMD EPYC).", "CCSD(T) in a triple-zeta basis, and MP2 in a quadruple-zeta one, in the DFT code (16 atoms): 1,149 s on 16 vCPUs (AMD EPYC).", "CCSD(T) in a triple-zeta basis, and MP2 in a quadruple-zeta one, in the DFT code, 2 runs (6 to 10 atoms): 66 to 782 s each on 8 vCPUs (AMD EPYC).", "PBE0-D3(BJ) single points of the two unrelaxed fragments, in the DFT code (6 atoms): 23 s on 4 vCPUs (AMD EPYC)."]}